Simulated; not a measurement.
{"formula": "Sc2CuAu", "space_group": "Fm-3m", "property": "surface energy and work function", "of": {"face": "(1 1 0)", "termination": "Sc2CuAu, with Sc2CuAu at 2.35 Å beneath it as cut"}, "method": {"name": "r²SCAN on a slab", "program": "dft", "known_error": "In our r²SCAN tests, work functions were 0.2 eV too low on average and up to 0.7 (37 faces of 16 crystals), and five elements' mean surface energies within 21% of measurement; compounds' are untested."}, "notes": ["The surface stress is rough: in our test on one face of a metal, it went from 0.8 to 1.9 N/m with the mesh and the thickness.", "The cut breaks 12.9 Cu–Au (3.32 Å), 12.9 Sc–Au (2.87 Å), 12.9 Sc–Cu (2.87 Å) and 12.9 Sc–Sc (3.32 Å) bonds per nm², for the two new faces together.", "The slab is bare and stoichiometric. A learned potential (PET-OMat) chose its cut and starting positions, from which r²SCAN relaxed it. A reconstruction may have been missed, and no other thickness was tried.", "The values leave out spin–orbit coupling."], "structure": {"cell": {"a": 6.633}, "sites": [["Sc", "8c", 0.25, 0.25, 0.25], ["Cu", "4a", 0, 0, 0], ["Au", "4b", 0.5, 0.5, 0.5]], "relaxed_in": "r²SCAN", "starting_structure": "a calculated one from the Open Quantum Materials Database", "slab": {"atoms": 28, "thickness_A": 16.4, "surface_cell": {"a": 4.69, "b": 6.63, "gamma": 90.0}}}, "values": {"surface_energy_J_per_m2": 1.31, "work_function_eV": 3.66, "tensile_surface_stress_averaged_over_directions_N_per_m": 1.9, "outer_atoms_move_out_from_slab_middle_A": {"Sc": 0.07, "Cu": -0.25, "Au": -0.22}}, "ground_state": {"method": "r²SCAN", "program": "dft", "energy_above_hull_meV_per_atom": 7, "magnetic_order": "none"}, "run_times": {"this_property": ["The learned potential PET-OMat, first guess at the structure, which DFT may not use (4 atoms): 10 s on 4 vCPUs (AMD EPYC).", "The learned potential PET-OMat, screening and relaxations of candidate slabs, 3 runs (at most 112 atoms): from 21 s (1 face) to 2.4 min (8 faces) on 16 vCPUs, summing to 3.5 min.", "r²SCAN relaxation in a fixed cell, 4 runs (cell with vacuum): from 22 s (16 atoms, 64 k-points, 5 steps) to 57 s (32 atoms, 40 k-points, 4 steps) on 16 vCPUs, summing to 2.1 min.", "r²SCAN single point, 5 runs: from 17 s (16 atoms, 144 k-points, cell with vacuum) to 84 s (32 atoms, 84 k-points, cell with vacuum) on 16 vCPUs (Intel Xeon), summing to 4.0 min.", "r²SCAN single point, 3 runs (4 atoms): from 36 s (2,448 k-points) to 78 s (3,024 k-points) on 4 vCPUs (Intel Xeon), summing to 2.6 min.", "Together these used 2.8 vCPU-hours.", "These runs were for 4 cuts of its faces together."]}}